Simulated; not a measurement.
{"formula": "Li2Tl3Br5", "space_group": "Immm", "property": "effective masses", "method": {"name": "r²SCAN+rVV10 without spin–orbit coupling or phonons, as the bare bands' conductivity masses, averaged over each edge's carriers at 300 K", "program": "The DFT code and BoltzTraP2 26.3.1", "known_error": "Without spin–orbit coupling, masses in compounds of Tl, Pb, Bi, Po or At can be far off, and in our tests on two lead chalcogenides were about four times the measured ones or more."}, "notes": ["A carrier's mass is the harmonic mean over directions.", "The distance to the next band is the least at one k-point, among the states within 0.1 eV of the edge.", "Spin–orbit coupling on its heavy atoms can change the masses markedly.", "Values are capped at 50 mₑ. A heavier mass is only rough, and the interpolation's noise can make it far too light.", "Coordinates of k are in the reciprocal axes of the conventional cell.", "The remaining notes are on the crystal's structure and ground state.", "Without spin–orbit coupling, the gap in r²SCAN+rVV10 of a halide of Tl or Pb is typically about 10% too narrow.", "With spin–orbit coupling a gap in r²SCAN+rVV10 is usually too narrow, so it needn't be nearer the real one than the gap without."], "caution": "Some of these results are doubtful; see the notes after them.", "values": {"electron_mass_mₑ": 0.43, "electron_masses_by_direction_mₑ": {"along b": 0.23, "along a": 0.39, "along c": "over 50"}, "electron_density_of_states_mass_mₑ": 1.3, "effective_density_of_conduction_states_at_300_K_per_cm3": 3.7e+19, "conduction_bottom_at": "zone-boundary point k = (0.5, 0, 0.5)", "distance_to_the_next_conduction_band_eV": 0.07, "hole_mass_mₑ": 0.78, "hole_masses_by_direction_mₑ": {"along b": 0.46, "along a": 0.63, "along c": 18}, "hole_density_of_states_mass_mₑ": 1.5, "effective_density_of_valence_states_at_300_K_per_cm3": 4.4e+19, "valence_top_at": "zone-boundary point k = (0, 0.5, 0.5)", "distance_to_the_next_valence_band_eV": 0.07}, "structure": {"cell": {"a": 4.065, "b": 5.531, "c": 24.725}, "sites": [["Li", "4i", 0, 0, 0.2162], ["Tl", "2b", 0, 0.5, 0.5], ["Tl", "4i", 0, 0, 0.3879], ["Br", "2d", 0.5, 0, 0.5], ["Br", "4i", 0, 0, 0.113], ["Br", "4j", 0.5, 0, 0.279]], "relaxed_in": "r²SCAN+rVV10", "starting_structure": "a calculated one, made by putting other elements into a structure from the Materials Project or the Crystallography Open Database and relaxing it with the learned potential PET-OMat"}, "ground_state": {"method": "r²SCAN+rVV10", "program": "dft", "energy_above_hull_meV_per_atom": 16, "magnetic_order": "none"}, "notes_on_the_results": {"notes": ["Electrons, whose edge lies at the zone-boundary point k = (0.5, 0, 0.5): 0.23 mₑ along b, 0.39 along a and 170 along c, with a harmonic mean of 0.43. Their density-of-states mass, with all bands and valleys, is 1.30 mₑ. At the edge's own wavevector, the next band lies 0.12 eV higher. Among the states within 0.1 eV of the edge, that vertical distance falls to about 0.07 eV.", "HSE06 puts the conduction bottom at zone-boundary point k = (0, 0.5, 0.5), so the electrons' masses may differ from these.", "The remaining notes are on the crystal's structure and ground state.", "The crystal's relaxation began in space group Imm2 with 10 atoms in the primitive cell, and ended within 0.03 Å of the higher symmetry of space group Immm."]}, "run_times": {"this_property": ["r²SCAN+rVV10 single point with band energies, 6 runs (10 atoms, 40 k-points): from 8 s (bands at 49 k-points) to 25 s (bands at 320 k-points) on 16 vCPUs, summing to 91 s.", "r²SCAN+rVV10 single point with band energies (10 atoms, 40 k-points, bands at 2 k-points): 5 s on 4 vCPUs (Intel Xeon).", "BoltzTraP2, band interpolation and Boltzmann transport (10 atoms, 7 bands, 736 irreducible k-points): 34 s on 4 vCPUs (AMD EPYC).", "Together these used 27 vCPU-minutes."]}}